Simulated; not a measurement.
{"fragment": "CH2C(CH2)NH2", "formula": "C3H6N", "face": "NiAl(100)", "about": "Part of a network of reactions for the thermal atomic layer deposition of NiAl on itself. The slab was cut from the crystal at rev-vdW-DF2's lattice (a = 2.881 Å), and is 8.6 Å thick, with its lowest 57% of atoms held and Al outermost. In rev-vdW-DF2 its surface energy is 26% above that of the lowest face that was tried, (110), at chemical potentials midway between those of the film's equilibria with its two neighbouring solids. In rev-vdW-DF2's tests of this slab with Cl, CO and an adatom, a finer k-mesh than the energies' moved an energy of adsorption by up to 0.02 eV (1.4%), a wider cell (where the site was the same) by 0.007 eV (0.4%), and more held layers by 0.03 eV (1.9%), where the percentages are of those energies' mean size.", "method": "Plane-wave PAW DFT. rev-vdW-DF2 made the structures and vibrations, from starts that learned potentials proposed, and r²SCAN+rVV10, optB88-vdW and RPBE are single points on those structures. optB88-vdW is close kin to rev-vdW-DF2, so their agreement shows little, and RPBE has no dispersion, so it binds large fragments too weakly. A star marks what is adsorbed. Each fragment is alone in its cell on a clean face, where a film that grows is crowded and rough. Energies are electronic, with no zero-point energy unless they say so. The slab is Al48Ni36, with its lowest 48 atoms held, in a cell of 1.00 nm² by 25 Å, with a dipole correction. Its k-mesh is 2×2 shifted for structures and 3×3 shifted for energies, which are extrapolated from a Gaussian smearing of 0.2 eV. Each energy had a search for lower electronic states. rev-vdW-DF2's also tested for a magnet, and the other methods have spin only where it found one. Free molecules and solids were relaxed in rev-vdW-DF2 too, in cells and meshes of their own, and each method has one cutoff for them and the slab. Atoms count as bonded within 1.22 times the sum of their covalent radii plus 0.1 Å, and hollows of different stacking aren't told apart. Wavenumbers are with the slab held still, so by the reduced mass the stretch of a bond to one of its atoms is too low, by up to about half where that atom is much the lighter.", "search": "The learned potential PET-MAD relaxed 112 starts, which were made by docking it at random sites. It then tried 64 changes to the lowest. Another learned potential relaxed 144 more starts. DFT relaxed 4 of the proposed structures.", "known_errors": ["Against 9 binding energies of H, O and small molecules on Ru, Rh and Ir, derived from measurements, the mean absolute error was 0.33 eV (29% of the mean size) in rev-vdW-DF2, 0.49 (43%) in r²SCAN+rVV10, 0.33 (29%) in optB88-vdW and 0.29 (25%) in RPBE. In rev-vdW-DF2, all of them were too strong. RPBE's error is mostly that of NH₃ and two alkanes, which it binds too weakly or not at all. In rev-vdW-DF2, 7 differences between them of over 0.2 eV (0.61 on average) were 25% off, and 100% had the right sign. So rev-vdW-DF2 missed our pass mark (0.2 eV and 25%, with differences under 50% off and 85% right in sign). Trends between faces are barely tested. No measured case had a halogen, a precursor or a large ligand, or was on Mo or a compound.", "A random 75 early fragments were searched again, about three times as hard and from another seed. In rev-vdW-DF2 that found a state over 0.1 eV lower (3% of a mean formation energy) in 6 of them, by at most 0.8 eV. The larger ones among them had had about 50 to 65 starts on PET-MAD, where later ones have 112."], "formation_energy_eV": {"reaction": "3 CH4(g) + NH3(g) → CH2C(CH2)NH2* + 4.5 H2(g)", "rev-vdW-DF2": 1.37, "r²SCAN+rVV10": 1.63, "optB88-vdW": 1.29, "RPBE": 2.59, "range": "1.30 eV, 76% of their mean size (0.34 eV without RPBE)", "signs": "agree"}, "in_rev-vdW-DF2": {"bonded": "C to 1 Al (×2)", "bonds_to_the_slab_Å": {"C1–Al(s)": [2.11], "C5–Al(s)": [2.11]}, "own_bonds_Å": {"C1–C4": 1.44, "C4–C5": 1.44, "C4–N8": 1.34}, "bader_charge_e": -0.82, "bader_charges_e": {"C1": -0.51, "C4": 0.5, "C5": -0.51, "N8": -1.15}, "work_function_eV": {"clean": 4.22, "with_it": 3.56}, "largest_move_of_a_slab_atom_Å": 0.14, "poses_and_their_eV_above_it_on_the_structures_mesh": [["C to 1 Al (×2)", 0.0], ["C to 1 Al (×2); N to 1 Al", 0.05], ["C to 1 Al (×2); N to 1 Al", 0.16]], "structure_Å": "C1 0.00 0.00 2.24; H2 -0.60 -0.90 2.44; H3 -0.45 0.90 2.68; C4 1.40 -0.18 2.54; C5 2.10 -1.40 2.24; H6 3.10 -1.47 2.68; H7 1.51 -2.30 2.44; N8 2.10 0.88 2.96; H9 3.12 0.85 2.97; H10 1.68 1.81 2.97; Al(s) -0.15 0.17 0.13; Al(s) 2.31 -1.47 0.13"}, "run_times": ["a search for a fragment's poses with the learned potential PET-MAD (94 atoms): 376 s on 16 vCPUs (AMD EPYC).", "relaxations with a learned potential, and not DFT (94 atoms): 25 s on one shared H100.", "rev-vdW-DF2 relaxation of a slab, 5 runs (84 to 94 atoms): 53 to 187 s each on 16 vCPUs (AMD EPYC, Intel Xeon).", "rev-vdW-DF2 single point on a slab, with a search for lower electronic states, 4 runs (84 to 94 atoms): 25 to 516 s each on 16 vCPUs (AMD EPYC, Intel Xeon).", "r²SCAN+rVV10 single point on a slab, with a search for lower electronic states, 2 runs (84 to 94 atoms): 214 to 312 s each on 16 vCPUs (Intel Xeon).", "optB88-vdW single point on a slab, with a search for lower electronic states, 2 runs (84 to 94 atoms): 37 to 46 s each on 16 vCPUs (AMD EPYC).", "RPBE single point on a slab, with a search for lower electronic states, 2 runs (84 to 94 atoms): 30 to 58 s each on 16 vCPUs (AMD EPYC, Intel Xeon).", "rev-vdW-DF2 force constants of an adsorbate by finite differences in the DFT code, 2 runs (94 atoms): 1,105 to 1,111 s each on 16 vCPUs (Intel Xeon)."]}